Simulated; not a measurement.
{"formula": "Al(NH3)2I3", "space_group": "C2/m", "property": "band gap", "method": {"name": "HSE06, without phonons or spin–orbit coupling, but for the values that name the coupling", "program": "dft", "known_error": "In our tests on 150 semiconductors to which it gave 1 to 4 eV, HSE06 missed the measured gap by 0.3 eV on average, and was up to about 1 eV too narrow in ionic ones."}, "notes": ["The change that spin–orbit coupling makes to the gap is from HSE06 made self-consistent with it.", "In our tests on 16 gaps under 4 eV, HSE06 with the coupling was 0.2 eV narrower than measured on average, and it can be 1 eV narrower in an ionic crystal.", "Coordinates of k are in the reciprocal axes of the conventional cell."], "values": {"band_gap_eV": 3.23, "gap_type": "indirect", "valence_top_at": "zone-boundary point k = (0.5, 0.5, −0.5)", "conduction_bottom_at": "Γ", "least_direct_gap_eV": 3.66, "least_direct_gap_at": "Γ", "band_gap_with_spin_orbit_eV": 3.15, "least_direct_gap_with_spin_orbit_eV": 3.36}, "structure": {"cell": {"a": 11.984, "b": 5.642, "c": 7.806, "beta": 129.05}, "sites": [["Al", "2a", 0, 0, 0], ["N", "4i", 0.0125, 0, 0.758], ["H", "4i", 0.0869, 0, 0.3938], ["H", "8j", 0.0666, 0.1459, 0.7659], ["I", "2b", 0, 0.5, 0], ["I", "4i", 0.292, 0, 0.2967]], "relaxed_in": "r²SCAN+rVV10", "starting_structure": "a calculated one, made by putting other elements into a structure from the Materials Project or the Crystallography Open Database and relaxing it with the learned potential PET-OMat"}, "ground_state": {"method": "r²SCAN+rVV10", "program": "dft", "energy_above_hull_meV_per_atom": 32, "band_gap_eV": 2.75, "band_gap_with_spin_orbit_eV": 2.68, "magnetic_order": "none"}, "run_times": {"this_property": ["HSE06 single point with band energies, 2 runs (12 atoms): 10 s (3×3×3 k-mesh, bands at 1 k-point) and 16 s (45 k-points, bands at 7 k-points) on 16 vCPUs (Intel Xeon).", "HSE06+SOC single point with band energies (12 atoms, 3×3×3 k-mesh, bands at 1 k-point): 55 s on 16 vCPUs (Intel Xeon).", "Together these used 22 vCPU-minutes."]}}